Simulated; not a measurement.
{"formula": "Co2Si3", "space_group": "P-3m1", "property": "relaxed structure and formation energy", "method": {"name": "r²SCAN", "program": "dft", "known_error": "On alloys and other crystals with few anions or none in our tests, it missed measured formation enthalpies by 0.05 eV per atom and volumes by 1.5% on average. Its competing phases and elements may have used one too. Put on one zero, their energies agreed within 0.13 meV per atom in nine of ten, but about one magnetic run in fifty ended in another state."}, "notes": ["A learned potential took the relaxation's first steps, and DFT finished it. No distortion of lower symmetry was looked for, except any that an order of spins or orbitals brings, so the crystal may be unstable against one.", "The hull is built from a list of measured and predicted phases of these elements, in the same method. Most of those were relaxed by a learned potential and then loosely by DFT, which in a few left the potential's cell as it was.", "In our tests the cohesive energies of 22 transition metals missed by 0.4 eV per atom on average, and a compound carries its elements' errors in proportion.", "The states at the Fermi level are averaged over about 0.1 eV.", "A label such as Si1 counts that element's sites, in the structure's order.", "The formation energy is relative to ferromagnetic fcc Co (lower in r²SCAN than its usual form) and diamond Si.", "r²SCAN puts the magnetic metals Cr, Fe and Co too low in energy beside many of their compounds, so one that has been made can seem unstable, most of all where that element is among its competing phases. In our tests, the formation energies of CoSb, Co₂P, Zr₂Co, HfCo₂, FeGe, FeSi and Cr₃Si lay about 0.1 to 0.2 eV per atom above measured ones, but those of Pt's alloys with Cr or Fe (CrPt₃, FePt, FePt₃ and Fe₃Pt) lay about as far below."], "values": {"formation_energy_eV_per_atom": -0.372, "energy_above_hull_meV_per_atom": 60, "cohesive_energy_eV_per_atom": 5.06, "band_gap_eV": 0.0, "states_at_fermi_level_per_eV_per_atom": 0.32, "unenhanced_sommerfeld_coefficient_mJ_per_K2_per_mol_of_atoms": 0.75, "density_g_per_cm3": 5.81, "volume_Å3_per_atom": 11.56, "magnetic_order": "none", "dimensions_of_bonding": 3, "is_polar": false, "nearest_neighbours_Å": {"Co–Si": 2.25}, "neighbours": {"Co": "8 Si at 2.25 to 2.38 Å and 3 Co at 2.63 Å", "Si1": "6 Co at 2.31 Å and 6 Si at 2.74 Å", "Si2": "5 Co (1 at 2.25, 1 at 2.36 and 3 at 2.38 Å) and 6 Si (3 at 2.57 and 3 at 2.74 Å)"}, "lowest_mixture_of_other_formulas": [{"formula": "CoSi2", "space_group": "Fm-3m", "share_of_atoms": 0.6, "formation_energy_eV_per_atom": -0.401, "structure_is_from": "the Materials Project"}, {"formula": "CoSi", "space_group": "P2_13", "share_of_atoms": 0.4, "formation_energy_eV_per_atom": -0.479, "structure_is_from": "the Materials Project"}], "energy_above_that_mixture_meV_per_atom": 60}, "structure": {"cell": {"a": 3.804, "c": 4.613}, "sites": [["Co", "2d", "1/3", "2/3", 0.1572], ["Si", "1a", 0, 0, 0], ["Si", "2d", "1/3", "2/3", 0.6455]], "relaxed_in": "r²SCAN", "before_relaxation": {"source": "a calculated one from the Open Quantum Materials Database", "space_group": "P-3m1", "cell": {"a": 3.837, "c": 4.653}, "sites": [["Co", "2d", "1/3", "2/3", 0.1575], ["Si", "1a", 0, 0, 0], ["Si", "2d", "1/3", "2/3", 0.6451]]}}, "notes_on_the_results": {"notes": ["Learned potentials relaxed some other structures of this formula and put them higher, and DFT didn't calculate them. The nearest is in space group P-4c2, and is estimated to lie about 185 meV per atom higher.", "The relaxed crystal is itself among the listed phases, one from OQMD.", "No lower state came from starting with parallel or opposed spins. The first, coarse run had moments, which died in the relaxation."]}, "run_times": {"relaxation_and_ground_state": ["The learned potential PET-OMat, first guess at the structure, which DFT may not use (5 atoms): 9 s on 4 vCPUs (AMD EPYC).", "r²SCAN single point, 9 runs: from 5 s (5 atoms, 486 k-points, light settings) to 10 s (5 atoms, 1,859 k-points) on 4 vCPUs (AMD EPYC), summing to 63 s.", "r²SCAN single point, 2 runs (10 atoms, 432 k-points, spin-polarised, light settings): 9 s each on 16 vCPUs (AMD EPYC).", "r²SCAN relaxation, 2 runs (5 atoms, 800 k-points, spin-polarised, 8 steps): 9 s each on 16 vCPUs (AMD EPYC).", "r²SCAN single point with band energies (5 atoms, 900 k-points, bands at 394 k-points): 10 s on 4 vCPUs (AMD EPYC).", "Together these used 15 vCPU-minutes."]}}